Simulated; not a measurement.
{"formula": "Ag2InGaTe4", "space_group": "I-4", "property": "point defect", "of": {"defect": "N on Te's site"}, "method": {"name": "r²SCAN+rVV10 supercell at one k-point, searched from several starting structures in PBEsol, corrected for its size, and set against HSE06's band edges", "program": "VASP 6.6.1, with our DFT code for the band edges and the permittivity, and pydefect 0.10.1 for the correction", "known_error": "Twenty-four acceptors' levels were 0.26 eV from measured ones on average, and mostly too deep; formation energies were 0.5 eV off for Schottky and Frenkel pairs, nearly all in halides, and a like calculation of neutral oxygen vacancies was 0.8 eV off."}, "notes": ["Charges from +1 to −1 were calculated, in a supercell of 48 atoms whose images lie 11.9 Å apart. There, at one mean-value k-point, away from Γ, VASP relaxed ten defect structures with PBEsol, and then, with r²SCAN+rVV10, the best at each charge that the defect held. A relaxation stops, often at its first step in the second functional, once it is predicted to gain under 4 meV more in the first or 8 meV in the second, and that gain is counted. One that runs out of steps may have up to 50 meV left. The size correction (after Kumagai and Oba) uses a static permittivity of 11.9 to 12.5 by axis.", "N₂ is taken as no richer than at 1000 K and 1 bar, and all else is at 0 K.", "Only the nearest neighbours are listed, so longer bonds may be left out.", "The remaining notes are on the crystal's structure and ground state.", "r²SCAN+rVV10 puts Cu's and Ag's filled d levels too high, so such a compound's gap is typically 0.6 to 1.1 eV too narrow, and can close.", "With spin–orbit coupling a gap in r²SCAN+rVV10 is usually too narrow, so it needn't be nearer the real one than the gap without."], "caution": "Some of these results are doubtful; see the notes after them.", "structure": {"cell": {"a": 6.398, "c": 12.418}, "sites": [["Ag", "2a", 0, 0, 0], ["Ag", "2c", 0, 0.5, 0.25], ["In", "2b", 0, 0, 0.5], ["Ga", "2d", 0, 0.5, 0.75], ["Te", "8g", 0.2373, 0.2573, 0.8697]], "relaxed_in": "r²SCAN+rVV10", "starting_structure": "a calculated one from the Materials Project"}, "values": {"host_band_gap_eV": 1.13, "stable_charges": [0, -1], "transition_levels": [{"charges": "0/-1", "above_valence_band_eV": 0.04, "below_conduction_band_eV": 1.09, "kind": "shallow acceptor"}], "formation_energy_with_fermi_level_at_valence_band_top_eV": {"0": 3.28, "-1": 3.32}, "formation_energy_with_fermi_level_in_mid_gap_eV": 2.75, "growth_for_these_energies": {"favours_the_defect": "most", "chemical_potentials_from_elements_at_0_K_eV": {"N": -1.03, "Te": -0.37}, "in_equilibrium_with": ["elemental Ag", "N₂ gas at 1000 K and 1 bar", "solid AgGaTe₂ from the Materials Project", "solid GaTe from the Materials Project"]}}, "ground_state": {"method": "r²SCAN+rVV10", "program": "our DFT code", "energy_above_hull_meV_per_atom": 2, "magnetic_order": "none"}, "notes_on_the_results": {"notes": ["Aligned by the mean electrostatic potential, HSE06's valence-band top lies 0.27 eV below r²SCAN+rVV10's, and its conduction-band bottom 0.19 eV above r²SCAN+rVV10's, whose gap is 0.67 eV with the supercell's settings. These values leave out spin–orbit coupling, which narrows the ground state's gap by 0.19 eV. Unless it is said below, a deep level stays put while those edges move, so its depth changes by that edge's shift.", "The level (0/−1) is shallow: no deeper state of its hole was found by a search that began in PBEsol, and a hydrogen-like model with a calculated band mass of 0.44 free-electron masses binds it by roughly 0.041 eV.", "At a charge of −1, it has 1 Ga at 1.89 Å, 1 In at 2.13 Å and 2 Ag at 2.23 Å, where Te had 1 Ga at 2.63 Å, 2 Ag at 2.77 Å and 1 In at 2.80 Å, and lies 0.3 Å off the site, and 2 Ag atoms have moved 0.8 Å towards the defect's site.", "These energies put the crystal 2 meV per atom above its competing phases of other formulas, which is within the functional's error, so it is taken as level with them, which narrows the chemical potentials' range or fixes them.", "With the Fermi level at the valence-band top, the formation energy is 4.55 eV at a charge of +1. By these runs that charge is never stable, and in a larger cell the defect may not keep it."]}, "run_times": {"this_property": ["Our DFT code, r²SCAN single point, 2 runs (8 atoms): 10 s (36 k-points) and 18 s (144 k-points) on 4 vCPUs (AMD EPYC).", "Our DFT code, r²SCAN single point with band energies, 3 runs (8 atoms): from 9 s (75 k-points, bands at 4 k-points) to 27 s (5×5×5 k-mesh, bands at 80 k-points) on 4 vCPUs (AMD EPYC), summing to 49 s.", "Our DFT code, HSE06 single point, 2 runs (8 atoms, 75 k-points): 35 to 38 s each on 16 vCPUs (AMD EPYC).", "Our DFT code, r²SCAN DFPT Γ-point phonons, permittivity and Born charges with their ground state (8 atoms, 144 k-points, further k-points of its own for the field's response): 1.9 min on 16 vCPUs (AMD EPYC).", "pydefect, finite-size charge corrections, 9 runs: 2 to 3 s each on 4 vCPUs (AMD EPYC), summing to 24 s.", "Its runs, timed or not, include those on the perfect crystal, and any on an element, but not those behind its hull of competing phases."]}}